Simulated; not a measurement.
{"formula": "RbNbO3", "space_group": "P4mm", "property": "point defect", "of": {"defect": "F on O's site", "site": ["O", "2c", 0.5, 0, 0.5974]}, "method": {"name": "HSE06 supercell at one k-point, with the atoms held where r²SCAN left them after a search in PBEsol, and corrected for its size", "program": "VASP 6.6.1, with our DFT code for the band gap and the permittivities, and pydefect 0.10.1 for the correction"}, "notes": ["Charges from +1 to −1 were calculated, in a supercell of 50 atoms whose images lie 10.2 Å apart. There, at one mean-value k-point, away from Γ, VASP relaxed eleven defect structures with PBEsol, and then, with r²SCAN, the best at each charge that the defect held. A relaxation stops, often at its first step in the second functional, once it is predicted to gain under 4 meV more in the first or 8 meV in the second, and that gain is counted. One that runs out of steps may have up to 50 meV left. The size correction (after Kumagai and Oba) uses a static permittivity of 6 to 42 by axis. Of two sites it is on the one that is lowest at a charge of +1, by 0.70 eV in PBEsol. Its other charges were started only there, and on another site its levels may differ.", "Only the nearest neighbours are listed, so longer bonds may be left out.", "A shallow level's depth isn't the hybrid's own, since the model takes its mass and permittivity from the study in r²SCAN. In such a compound of Nb, HSE06's gap may be too wide as well as too narrow, and the levels' depths err with it.", "The remaining notes are on the crystal's structure and ground state.", "The measured crystal that matches it was made under high pressure, and may be only metastable at normal pressure.", "A real form can lie above another if it is made at high pressure or temperature. DFT can also misrank two forms, as r²SCAN puts rutile above anatase, and hcp Co above bcc.", "The gap in r²SCAN is typically 20 to 30% too narrow, by our tests."], "caution": "Some of these results are doubtful; see the notes after them.", "structure": {"cell": {"a": 3.837, "c": 5.506}, "sites": [["Rb", "1a", 0, 0, 0], ["Nb", "1b", 0.5, 0.5, 0.5083], ["O", "1b", 0.5, 0.5, 0.1854], ["O", "2c", 0.5, 0, 0.5974]], "relaxed_in": "r²SCAN", "starting_structure": "a measured one from the Crystallography Open Database"}, "values": {"host_band_gap_eV": 3.06, "stable_charges": [1, 0], "transition_levels": [{"charges": "+1/0", "above_valence_band_eV": 3.05, "below_conduction_band_eV": 0.01, "kind": "shallow donor"}]}, "ground_state": {"method": "r²SCAN", "program": "our DFT code", "energy_above_hull_meV_per_atom": 19, "magnetic_order": "none"}, "notes_on_the_results": {"notes": ["VASP then ran HSE06 on two of the defect's structures and on the perfect cell, with the atoms held. Those are the states that were stable in r²SCAN or might become so, and the hybrid hasn't tested any other charge. The valence-band top is the perfect cell's highest level, moved by r²SCAN's step from its k-point to the true top, and the gap of 3.1 eV is HSE06's by our DFT code.", "As the Fermi level rises through the gap, the defect's charge goes from +1 to 0. (+1/0) is shallow: no deeper state of its electron was found, and a hydrogen-like model with a calculated band mass of 0.51 free-electron masses binds it by roughly 0.014 eV. No negative state was found to be stable in the gap.", "Counting from the valence-band top, the study from r²SCAN's energies, in the same gap, has (+1/0) shallow, about 0.014 eV from the conduction-band bottom by a hydrogen-like model.", "At a charge of +1, it has 2 Nb at 2.15 Å and 2 Rb at 2.93 Å, where O had 2 Nb at 1.98 Å and 2 Rb at 2.93 Å.", "In HSE06 some of the charge is in a band at a charge of 0, so that state is left out.", "At a charge of −1 the extra electrons spread widely from each of the search's usual starting structures that settled in PBEsol, whose conduction band lies too low. So four distorted starting structures were relaxed again at a k-point where that band lies 1.01 eV higher. None gave a settled structure with those electrons localised in the gap. A DX centre isn't ruled out.", "These further numbers aren't settled. A state at a charge of 0 isn't counted, since some of the charge is in a band. If it is counted, then by HSE06's own states, at +1 and 0, (+1/0) lies 0.34 eV below the conduction-band bottom. The energy of so spread an electron depends on the cell. At its one k-point, the perfect crystal's lowest empty level lies 0.00 eV above the conduction-band bottom, and the electron gains up to 0.16 eV by exchange with itself.", "The remaining notes are on the crystal's structure and ground state.", "The crystal's relaxation moved far from the starting structure.", "Its volume ends 17% larger and its cell's c ends 28% longer than in the measured structure from which it began, which is beyond the usual error.", "The crystal lies 19 meV per atom above another structure of this formula, a measured one (COD 1530739) in space group P-1."], "on_the_method": {"known_error": "Twenty donors' levels were 0.13 eV from measured ones on average, but the eight deeper than 0.1 eV were 0.3 off and the worst 1.2."}}, "run_times": {"this_property": ["Our DFT code, r²SCAN single point (5 atoms, 100 k-points): 6 s on 4 vCPUs (Intel Xeon).", "Our DFT code, HSE06 single point with band energies (5 atoms, 108 k-points, bands at 2 k-points): 11 s on 16 vCPUs (AMD EPYC).", "Our DFT code, r²SCAN single point with band energies (5 atoms, 216 k-points, bands at 4 k-points): 11 s on 4 vCPUs (Intel Xeon).", "Our DFT code, r²SCAN DFPT Γ-point phonons, permittivity and Born charges with their ground state (5 atoms, 100 k-points, further k-points of its own for the field's response): 63 s on 4 vCPUs (Intel Xeon).", "pydefect, finite-size charge corrections, 11 runs: 2 to 3 s each on 4 vCPUs, summing to 28 s.", "Its runs, timed or not, include those on the perfect crystal, and the semilocal search for the defect's structures."]}}